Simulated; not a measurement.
{"formula": "Au", "space_group": "P6_3/mmc", "property": "phonon-limited electrical resistivity", "method": {"name": "Harmonic phonons and their coupling to the electrons by linear response in r²SCAN, without spin–orbit coupling, and then the Boltzmann equation, whose result our own script scales to the converged plasma energy", "program": "dft", "known_error": "In our tests it gave 0.8 to 1.4 times the measured resistivities of 15 elements, and over twice that of Cd."}, "notes": ["The mesh of phonons stands for a supercell 12 Å wide. The electrons' smearing of 0.4 eV, with which the phonons were calculated, can hide a weak charge-density wave. For the sums over the Fermi surface, the phonons and their coupling were interpolated onto a much denser mesh.", "The resistivity that is given without an axis is the inverse of the conductivity's mean over directions, the mean free path is a mean too, and the plasma energy a root mean square.", "Spin–orbit coupling is left out, which may matter with Au.", "In our tests on 20 superconductors, λ in r²SCAN was typically 1.5 times the value inferred from experiment."], "caution": "Some of these results are doubtful; see the notes after them.", "structure": {"cell": {"a": 2.894, "c": 9.681}, "sites": [["Au", "2a", 0, 0, 0], ["Au", "2c", "1/3", "2/3", 0.25]], "relaxed_in": "r²SCAN", "starting_structure": "a calculated one from the Open Quantum Materials Database"}, "values": {"resistivity_300K_microohm_cm": 3.2, "resistivity_by_axis_300K_microohm_cm": {"a": 3.1, "c": 3.5}, "resistivity_rise_300K_percent_per_K": 0.34, "resistivity_77K_microohm_cm": 0.71, "resistivity_of_8nm_wire_along_best_of_three_axes_300K_microohm_cm": 9.7, "current_weighted_mean_free_path_300K_nm": 28, "drude_lifetime_300K_fs": 19, "electronic_thermal_conductivity_by_wiedemann_franz_300K_W_per_m_K": 230, "plasma_energy_eV": 9.0, "plasma_energy_by_axis_eV": {"a": 9.1, "c": 8.8}, "root_mean_square_fermi_speed_1e6_m_per_s": 1.41, "states_of_both_spins_at_fermi_level_per_eV_per_atom": 0.27, "electron_phonon_coupling_lambda": 0.23, "transport_electron_phonon_coupling": 0.22, "phonon_energy_below_which_half_of_the_transport_coupling_lies_meV": 8.5, "phonon_energy_below_which_half_of_the_resistivity_at_77K_lies_meV": 8.2}, "measured": ["Measured on Au (Fm-3m): electron–phonon coupling constant 0.13 (femtosecond pump-probe reflectivity).", "Measured on Au (Fm-3m): plasma energy 9 eV (Drude, interband term separate).", "Measured on Au (Fm-3m): plasma energy 8.6 eV (Drude fit to optical data).", "Measured on Au (Fm-3m): plasma energy 9.1 eV (Drude plasma energy).", "Measured on Au (Fm-3m): plasma energy 8.9 eV (Drude fit with constant interband permittivity).", "Measured on Au (phase not stated): plasma energy 9.03 eV (Drude parameter).", "Measured on Au (Fm-3m): plasma energy 9.02 eV (Drude fit to measurements, epsilon infinity taken as 1).", "Measured on Au (Fm-3m): plasma energy 9 eV (approximate, Drude plasma energy).", "Measured on Au (Fm-3m): resistivity 2.3 μΩ cm (298 K).", "Measured on Au (Fm-3m): resistivity 2.35 μΩ cm (bulk).", "Measured on Au (fcc, Fm-3m): resistivity 2.3 μΩ cm (293 K).", "Measured on Au (fcc, Fm-3m): resistivity 2.2 μΩ cm (300 K).", "Measured on Au (Fm-3m): resistivity 2.2 μΩ cm (bulk value)."], "ground_state": {"method": "r²SCAN", "program": "dft", "energy_above_hull_meV_per_atom": 0, "magnetic_order": "none"}, "notes_on_the_results": {"notes": ["In μΩ cm, the resistivity is 1207 times the transport coupling, λ_tr, over the square of the plasma energy in eV, times 0.99 for how fully 300 K excites the phonons, and times 0.98 for the rest: the current favours the states that scatter least, and the bands change within kT of the Fermi level. The rise with temperature and the value at 77 K are by Ziman's formula, which at 77 K lay 10 to 80% above the full Boltzmann equation in our tests.", "The wire is a square one along a, the best of three directions at right angles, whose walls scatter every electron diffusely. Wires in other directions may differ: in our two tests on cubic metals, they gave up to 7% more in NiAl, and about twice as much in ReO₃.", "The mean free path isn't scaled to the converged plasma energy, and its convergence with the mesh for the Fermi surface wasn't checked. With an eighth of the points on the mesh for the Fermi surface, the resistivity comes out within 1%, and the wire's differs by 1%. The full mesh's density of states is within 3% of the converged one. The phonons' own mesh wasn't refined."]}, "run_times": {"this_property": ["r²SCAN single point (4 atoms, 192 k-points): 4 s on 4 vCPUs (Intel Xeon).", "r²SCAN relaxation (4 atoms, 676 k-points, 4 steps): 11 s on 4 vCPUs (Intel Xeon).", "r²SCAN relaxation (4 atoms, 3,703 k-points, 4 steps): 11 s on 16 vCPUs (Intel Xeon).", "r²SCAN DFPT electron–phonon coupling with its ground state, Boltzmann resistivity and Eliashberg equations (4 atoms, 864 k-points, 32-point q-mesh, 10,976-point fine k- and q-mesh): 6.8 min on 60 vCPUs (Intel Xeon).", "Together these used 6.8 vCPU-hours."]}}